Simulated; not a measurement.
{"formula": "Sr3LaAl3TaO12", "space_group": "Amm2", "property": "band gap", "method": {"name": "HSE06, without phonons or spin–orbit coupling", "program": "dft", "known_error": "In our tests HSE06 and r²SCAN disagreed on which magnets are half-metals, as on Co₂MnSi and Co₂FeSi, and we have no test of one spin's gap against measurement."}, "notes": ["HSE06 exaggerates a metal's splitting of the spins, and can make a half-metal of one that really has no such gap, or no moments.", "The calculation keeps the crystal's symmetry, so it could miss a gap that needs orbitals or charges to order, or atoms to pair.", "The remaining notes are on the crystal's structure and ground state.", "Without a U, r²SCAN can turn an insulating oxide or halide with moments into a metal.", "r²SCAN can give a metal moments that are too large, or that the real one lacks, and can choose the wrong order."], "caution": "The crystal's structure or ground state is in some doubt; see the notes after the results.", "values": {"band_gap_eV": 0.0, "gap_of_one_spin_eV": 4.62, "sizes_of_the_largest_moments_within_atomic_spheres_μB": {"O": 0.22}}, "structure": {"cell": {"a": 3.886, "b": 10.851, "c": 10.89}, "sites": [["Sr", "2a", 0, 0, 0], ["Sr", "4d", 0, 0.2394, 0.2357], ["La", "2a", 0, 0, 0.4726], ["Al", "2b", 0.5, 0, 0.234], ["Al", "4e", 0.5, 0.2496, 0.9874], ["Ta", "2b", 0.5, 0, 0.7397], ["O", "2a", 0, 0, 0.2405], ["O", "2a", 0, 0, 0.7337], ["O", "4d", 0, 0.2445, 0.4859], ["O", "4e", 0.5, 0.1212, 0.3645], ["O", "4e", 0.5, 0.1243, 0.6076], ["O", "4e", 0.5, 0.1258, 0.1119], ["O", "4e", 0.5, 0.1282, 0.8633]], "relaxed_in": "r²SCAN", "starting_structure": "a calculated one from the Materials Project"}, "ground_state": {"method": "r²SCAN", "program": "dft", "energy_above_hull_meV_per_atom": 55, "band_gap_eV": 0.0, "band_gap_with_spin_orbit_eV": 0.0, "magnetic_order": "ferromagnetic", "kind_of_order_is_decided_in_this_method": false}, "notes_on_the_results": {"notes": ["It is a half-metal in HSE06: the majority spin has a gap of 4.62 eV, with the Fermi level about 0.2 eV above the gap's lower edge.", "In r²SCAN it isn't a half-metal.", "The remaining notes are on the crystal's structure and ground state.", "Another structure of this formula, one from the Materials Project in space group Cmmm, lies 14 meV per atom below the crystal.", "The magnetic order is undecided, since the lowest states are too close to rank with confidence.", "The ground state's Fermi level lies about 0.4 eV below a gap of about 3.2 eV, with 1 hole between them for every 20 atoms. A functional without exact exchange, or a high symmetry, can spread out a carrier that the real crystal traps."]}, "run_times": {"this_property": ["HSE06 single point with band energies (20 atoms, 64 k-points, bands at 8 k-points, spin-polarised): 1.7 min on 16 vCPUs (Intel Xeon 6975P-C).", "PBEsol+U single point (20 atoms, 12 k-points, spin-polarised): 19 s on 4 vCPUs (Intel Xeon Platinum 8488C).", "HSE06 single point (20 atoms, 64 k-points, spin-polarised): 83 s on 16 vCPUs (AMD EPYC).", "Together these used 50 vCPU-minutes."]}}